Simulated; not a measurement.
{"formula": "Sc5Hf2Zr5", "space_group": "P-1", "property": "relaxed structure and formation energy", "method": {"name": "r²SCAN", "program": "dft", "known_error": "On alloys and other crystals with few anions or none in our tests, it missed measured formation enthalpies by 0.05 eV per atom and volumes by 1.5% on average. Its competing phases and elements may have used any of our builds. Put on one zero, their energies agreed within 0.13 meV per atom in nine of ten, but about one magnetic run in fifty ended in another state."}, "notes": ["A learned potential took the relaxation's first steps, and DFT finished it. No distortion of lower symmetry was looked for, except any that an order of spins or orbitals brings, so the crystal may be unstable against one.", "The values with spin–orbit coupling rest on a further run, with no atom moved. All the others leave it out.", "The hull is built from a list of measured and predicted phases of these elements, in the same method. Most of those were relaxed by a learned potential and then loosely by DFT, which in a few left the potential's cell as it was.", "In our tests the cohesive energies of 22 transition metals missed by 0.4 eV per atom on average, and a compound carries its elements' errors in proportion.", "The states at the Fermi level are averaged over about 0.1 eV.", "A label such as Sc1 counts that element's sites, in the structure's order.", "The formation energy is relative to hcp Sc (ferromagnetic in r²SCAN, unlike the real metal; the moments lower that metal by about 40 meV per Sc atom), hcp Hf and ω-Zr (lower in r²SCAN than its usual form).", "Our list of phases has no other structure of this formula, so none was compared."], "structure": {"cell": {"a": 5.633, "b": 5.634, "c": 10.299, "alpha": 89.92, "beta": 89.86, "gamma": 60.03}, "sites": [["Sc", "1a", 0, 0, 0], ["Sc", "2i", 0.0004, 0.6668, 0.2488], ["Sc", "2i", 0.3384, 0.3293, 0.5001], ["Hf", "2i", 0.3343, 0.9989, 0.2481], ["Zr", "1b", 0, 0, 0.5], ["Zr", "2i", 0.3345, 0.6673, 0.7518], ["Zr", "2i", 0.3438, 0.3261, 0.9997]], "relaxed_in": "r²SCAN", "before_relaxation": {"source": "a calculated one from the Alexandria database", "space_group": "P-1", "cell": {"a": 5.607, "b": 5.609, "c": 10.284, "alpha": 89.89, "beta": 89.81, "gamma": 60.03}, "sites": [["Sc", "1a", 0, 0, 0], ["Sc", "2i", 0.0006, 0.6663, 0.2491], ["Sc", "2i", 0.3386, 0.3291, 0.5004], ["Hf", "2i", 0.3333, 1, 0.2484], ["Zr", "1b", 0, 0, 0.5], ["Zr", "2i", 0.3357, 0.6674, 0.7514], ["Zr", "2i", 0.3422, 0.327, 0.9993]]}}, "values": {"formation_energy_eV_per_atom": 0.041, "energy_above_hull_meV_per_atom": 58, "cohesive_energy_eV_per_atom": 5.07, "band_gap_eV": 0.0, "states_at_fermi_level_per_eV_per_atom": 1.14, "unenhanced_sommerfeld_coefficient_mJ_per_K2_per_mol_of_atoms": 2.69, "density_g_per_cm3": 6.09, "volume_Å3_per_atom": 23.6, "magnetic_order": "none", "formation_energy_with_spin_orbit_eV_per_atom": 0.039, "band_gap_with_spin_orbit_eV": 0.0, "states_at_fermi_level_with_spin_orbit_per_eV_per_atom": 1.15, "dimensions_of_bonding": 3, "is_polar": false, "nearest_neighbours_Å": {"Hf–Zr": 3.13, "Zr–Zr": 3.15, "Sc–Sc": 3.17, "Sc–Zr": 3.17}, "neighbours": {"Sc1": "8 Zr at 3.17 to 3.29 Å, 2 Sc at 3.17 Å and 2 Hf at 3.18 Å [cuboctahedron]", "Sc2": "3 Sc (1 at 3.17, 1 at 3.20 and 1 at 3.21 Å), 6 Zr at 3.20 to 3.26 Å and 3 Hf (2 at 3.25 and 1 at 3.26 Å) [anticuboctahedron]", "Sc3": "5 Zr at 3.18 to 3.27 Å, 2 Hf at 3.19 and 3.20 Å and 5 Sc at 3.20 to 3.30 Å [cuboctahedron]", "Hf": "6 Zr at 3.13 to 3.26 Å and 6 Sc at 3.18 to 3.26 Å [anticuboctahedron]", "Zr1": "8 Sc at 3.20 to 3.27 Å, 2 Hf at 3.20 Å and 2 Zr at 3.20 Å [cuboctahedron]", "Zr2": "3 Zr (1 at 3.15, 1 at 3.18 and 1 at 3.20 Å), 6 Sc at 3.17 to 3.26 Å and 3 Hf (1 at 3.24, 1 at 3.25 and 1 at 3.26 Å) [anticuboctahedron]", "Zr3": "2 Hf at 3.13 and 3.17 Å, 5 Zr at 3.15 to 3.36 Å and 5 Sc at 3.20 to 3.29 Å [cuboctahedron]"}, "lowest_mixture_of_other_formulas": [{"formula": "HfZr2", "space_group": "P6/mmm", "share_of_atoms": 0.5, "formation_energy_eV_per_atom": -0.03, "structure_is_from": "OQMD"}, {"formula": "Sc", "share_of_atoms": 0.406}, {"formula": "ScZr8", "space_group": "P6/mmm", "share_of_atoms": 0.094, "formation_energy_eV_per_atom": -0.02, "structure_is_by_analogy": true}], "energy_above_that_mixture_meV_per_atom": 58}, "notes_on_the_results": {"notes": ["No lower state came from starting with parallel or opposed spins."]}, "run_times": {"relaxation_and_ground_state": ["The learned potential PET-MAD, first guess at the structure, which DFT may not use (12 atoms): 12 s on 4 vCPUs (AMD EPYC).", "r²SCAN single point (12 atoms, 32 k-points, spin-polarised): 49 s on 4 vCPUs (AMD EPYC).", "r²SCAN single point, 22 runs: from 8 s (12 atoms, 160 k-points, light settings) to 56 s (24 atoms, 80 k-points, spin-polarised, light settings) on 16 vCPUs, summing to 9.4 min.", "r²SCAN relaxation (12 atoms, 168 k-points, 5 steps): 26 s on 16 vCPUs (AMD EPYC).", "r²SCAN single point with band energies (12 atoms, 168 k-points, bands at 454 k-points): 29 s on 16 vCPUs (AMD EPYC).", "r²SCAN single point with density of states (12 atoms, 75 k-points, 600-point k-mesh for the density of states): 19 s on 16 vCPUs (AMD EPYC).", "r²SCAN+SOC single point with density of states (12 atoms, 75 k-points, 600-point k-mesh for the density of states): 90 s on 16 vCPUs (AMD EPYC).", "Together these used 3.3 vCPU-hours."]}}